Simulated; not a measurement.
{"formula": "BiAuSnTe3", "space_group": "P2_1/m", "property": "orbital make-up of the electronic states", "method": {"name": "r²SCAN+rVV10, with Löwdin's projections of the states", "program": "our DFT code", "known_error": "In our tests on 61 crystals, our DFT code and VASP agreed within 0.05 eV on a centre and 1 point on a share nine times in ten, but another choice of orbitals often changes a share by 10 to 60% of itself, and typically moves a centre by 0.1 eV, or by 0.3 for an early metal's d and 0.7 for a metal's p."}, "notes": ["Our DFT code projects the states on free atoms' orbitals, made orthogonal by Löwdin's method, and our own script averages over energy, so counts and shares are approximate.", "A shell's centre is the mean energy of the middle 80% of its filled states, over all its element's atoms, and its marks are the means around their 10% and 90% points. Its count includes its share of the bonds, so a formally empty shell has one too.", "Energies are from the valence-band top, and states are counted down to −12 eV, or −17 for Bi 6s, Bi 6p, Sn 5s, Sn 5p, Te 5s and Te 5p. A shell may have gaps between its marks, so its centre is a mean and needn't be a level. Weight in a distant band can pull a mark far out, and the centre too.", "The shares of the highest filled and the lowest empty state are means over any states that are degenerate with them. Those within 0.3 eV can differ, since a flatter band nearby can outweigh that state.", "The rest of the states lies in shells that aren't named, such as most elements' outer s, or in no orbital, as between the atoms. Most metals' empty p shells aren't projected on, so their neighbours' counts and shares take in part of that weight.", "The remaining notes are on the crystal's structure and ground state.", "The ground state's two gaps alone don't show whether spin–orbit coupling has inverted the bands.", "Without spin–orbit coupling, the gap in r²SCAN+rVV10 of a compound of Pb, Bi or Po can be far wider than the real one, as it is in PbTe and Bi₂Te₃.", "With spin–orbit coupling a gap in r²SCAN+rVV10 is usually too narrow, unless the bands are inverted, so it needn't be nearer the real one than the gap without."], "caution": "The crystal's structure or ground state is in some doubt; see the notes after the results.", "structure": {"cell": {"a": 8.529, "b": 4.341, "c": 10.148, "beta": 100.59}, "sites": [["Bi", "2e", 0.1686, 0.25, 0.1405], ["Au", "2e", 0.5712, 0.25, 0.5833], ["Sn", "2e", 0.6773, 0.25, 0.3076], ["Te", "2e", 0.0889, 0.25, 0.8383], ["Te", "2e", 0.2207, 0.25, 0.4687], ["Te", "2e", 0.5674, 0.25, 0.8553]], "relaxed_in": "r²SCAN+rVV10", "starting_structure": "a calculated one from the Alexandria database"}, "values": {"filled_shells": {"Bi 6s": {"electrons_per_atom": 2.0, "centre_eV": -10.83, "lower_mark_eV": -13.0, "upper_mark_eV": -4.6}, "Bi 6p": {"electrons_per_atom": 2.6, "centre_eV": null, "lower_mark_eV": null, "upper_mark_eV": -1.5}, "Au 5d": {"electrons_per_atom": 9.7, "centre_eV": -4.26, "lower_mark_eV": -5.5, "upper_mark_eV": -2.2}, "Sn 5s": {"electrons_per_atom": 1.9, "centre_eV": -6.15, "lower_mark_eV": -8.9, "upper_mark_eV": -1.3}, "Sn 5p": {"electrons_per_atom": 2.0, "centre_eV": null, "lower_mark_eV": null, "upper_mark_eV": -1.1}, "Te 5s": {"electrons_per_atom": 1.9, "centre_eV": -11.0, "lower_mark_eV": -12.4, "upper_mark_eV": -6.7}, "Te 5p": {"electrons_per_atom": 4.3, "centre_eV": -2.48, "lower_mark_eV": -5.6, "upper_mark_eV": -0.6}}, "shares_within_0.3_eV_of_the_valence_band_top_percent": {"Te 5p": 74, "Au 5d": 9, "Sn 5s": 7, "Sn 5p": 3, "Bi 6s": 2, "Bi 6p": 2, "the rest": 3}, "shares_within_0.3_eV_of_the_conduction_band_bottom_percent": {"Sn 5p": 39, "Te 5p": 22, "Bi 6p": 19, "Au 5d": 4, "Te 5s": 4, "Sn 5s": 1, "the rest": 11}, "shares_of_the_highest_filled_state_percent": {"Te 5p": 74, "Au 5d": 10, "Sn 5s": 8, "Bi 6s": 4, "Bi 6p": 1, "Sn 5p": 1, "the rest": 2}, "shares_of_the_lowest_empty_state_percent": {"Sn 5p": 41, "Bi 6p": 20, "Te 5p": 16, "Te 5s": 6, "Au 5d": 4, "the rest": 12}}, "ground_state": {"method": "r²SCAN+rVV10", "program": "our DFT code", "energy_above_hull_meV_per_atom": 89, "magnetic_order": "none"}, "notes_on_the_results": {"notes": ["Part of Bi 6p lies far down, among the s bands, which pull its lower mark down to −9.5 eV, and can pull its centre too, which comes out at −3.74 eV, so neither is given as a value.", "Part of Sn 5p lies far down, among the s bands, which pull its lower mark down to −10.0 eV, and can pull its centre too, which comes out at −3.66 eV, so neither is given as a value.", "These states are calculated without spin–orbit coupling, which would split Au 5d, Bi 6p, Sn 5p and Te 5p, and could mix or swap the make-up of the band edges.", "The remaining notes are on the crystal's structure and ground state.", "Started from a learned potential's guess instead, DFT relaxes the crystal into another form, with space group P2_1/m and 31.38 Å³ per atom, which is 18 meV per atom lower, and which the energy above the hull doesn't count."]}, "run_times": {"this_property": ["Our DFT code, r²SCAN+rVV10 single point with density of states (12 atoms, 84 k-points, 546-point k-mesh for the density of states): 49 s on 16 vCPUs (AMD EPYC)."]}}